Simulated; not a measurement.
{"formula": "HfTiFe4", "space_group": "P-3m1", "property": "magnetocrystalline anisotropy and orbital moments", "method": {"name": "r²SCAN with spin–orbit coupling, in the projected form, by second variation, summed by tetrahedra, without the spins' canting", "program": "dft", "known_error": "On 20 ferromagnetic metals in our tests, given their measured structures and orders, it had the measured easy direction for 16 and the anisotropy constant within a factor of two for 10, but another order can reverse its sign. r²SCAN has no unique form for spins that can tilt. On 60 random magnets with small cells, in the DFT code but with smearing, older PAW data and coarser k-meshes, the spin–orbit part in its multicollinear form, which we trust less, differed from the projected form's by a median of 21%, and had the other sign for 6."}, "notes": ["The anisotropy field is 2K/M, the magnetic hardness is √(K/μ₀M²), and the bound on the energy product is for a coercivity as large as that field.", "The anisotropy is for 0 K, and includes the dipolar energy. We haven't tested the orbital moments against measurements.", "An element's sites are numbered as they come in the structure.", "The remaining notes are on the crystal's structure and ground state.", "r²SCAN puts the magnetic metals Cr, Fe and Co too low in energy beside many of their compounds, so one that has been made can seem unstable, most of all where that element is among its competing phases.", "r²SCAN can give a metal moments that are too large, or that the real one lacks, and can choose the wrong order."], "caution": "Some of these results are doubtful; see the notes after them.", "structure": {"cell": {"a": 4.92, "c": 7.974}, "sites": [["Hf", "2d", "1/3", "2/3", 0.0668], ["Ti", "2d", "1/3", "2/3", 0.445], ["Fe", "1a", 0, 0, 0], ["Fe", "1b", 0, 0, 0.5], ["Fe", "6i", 0.1683, 0.8317, 0.746]], "relaxed_in": "r²SCAN", "starting_structure": "a calculated one from the Materials Project"}, "values": {"anisotropy_constant_MJ_per_m3": 0.099, "anisotropy_energy_meV_per_magnetic_atom": 0.013, "easy_axis": "c", "direction_is_clear_of_the_k_point_error": true, "anisotropy_field_T": 0.25, "magnetic_hardness_parameter": 0.36, "bound_on_the_energy_product_kJ_per_m3": 148, "spin_magnetisation_T": 0.99, "orbital_moments_μB": {"spins along c": {"Hf": -0.044, "Ti": -0.012, "Fe1": 0.059, "Fe2": 0.037, "Fe3": 0.042}, "spins along a": {"Hf": -0.037, "Ti": -0.024, "Fe1": 0.043, "Fe2": 0.044, "Fe3": 0.045}}}, "ground_state": {"method": "r²SCAN", "program": "dft", "energy_above_hull_meV_per_atom": 15, "magnetic_order": "ferrimagnetic"}, "notes_on_the_results": {"notes": ["Spin–orbit coupling is added to the collinear state by second variation. In r²SCAN the spin moments within atomic spheres are Hf −0.55, Ti −1.10, Fe1 2.54, Fe2 2.59, Fe3 2.50 μB. The magnetic atoms are taken to be those of Fe1, Fe2 and Fe3.", "The easy axis is c. Spins at right angles to it, along a, cost 0.0130 meV per magnetic atom more, so K = 0.099 MJ/m³, to within about 0.033 from the k-points and how they are summed.", "In meV per magnetic atom, the energy along a less that along c is made of +0.0138 from spin–orbit coupling in second variation with smearing, −0.0024 from removing the smearing and +0.0015 from the dipolar fields between the atoms (without a sample's shape). Half the change in each element's spin–orbit energy is Hf +0.0525, Ti −0.0075, Fe −0.0316. That splits what two elements cause together equally between them, and would add up to the first part if second order were exact.", "Orbital moments are means over a site's atoms, projected on orthogonalised (Löwdin) atomic orbitals, in second variation, and positive where parallel to the atom's spin.", "The elements' parts nearly cancel, so second variation may be far off a self-consistent result.", "The dipolar part is summed over the spin density of the run without spin–orbit coupling. It leaves out each atom's field on itself, taking an atom to be all the points that lie nearest to it.", "In its projected form, r²SCAN sees the spin density only along the direction that is being tested, so a tilt of the spins away from that direction has no exchange field. Symmetry lets the spins cant when they lie along some of these directions. The projected form leaves out the energy of that canting, which can exceed the whole anisotropy, and reverse its sign.", "The finest k-mesh has 2,304 points. The directions' energies are summed on it by tetrahedra, which have no smearing but converge more slowly with the k-mesh. The density, the spin and orbital moments and the elements' shares have a Gaussian smearing of 0.1 eV. The PAW data and the cutoff, of 561 eV, are the defaults of the DFT code.", "The remaining notes are on the crystal's structure and ground state.", "The crystal lies 15 meV per atom above another structure of this formula, one built by analogy with a form of HfZrFe₄, in space group F-43m."]}, "run_times": {"this_property": ["r²SCAN single point (12 atoms, 288 k-points, spin-polarised): 54 s on 4 vCPUs (Intel Xeon).", "NumPy and SciPy, dipolar sum over the spin density: 8 s on 4 vCPUs (Intel Xeon).", "r²SCAN single point with force-theorem magnetic anisotropy, continued from the converged state (12 atoms, 288 k-points, 2,304-point k-mesh for the non-self-consistent bands, spin-polarised): 7.2 min on 4 vCPUs (Intel Xeon).", "Together these used 33 vCPU-minutes."]}}